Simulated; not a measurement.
{"formula": "Cs2Mn(SO4)F3", "space_group": "P2_1/c", "property": "a calculation that gave no result", "of": {"calculation": "magnetocrystalline anisotropy", "settings": {"functional": "r2SCAN", "self-consistent": false}}, "method": {"name": "magnetocrystalline anisotropy, for the crystal as relaxed in r²SCAN+U (U = 1.7 eV on Mn)", "program": "dft"}, "notes": ["The remaining notes are on the crystal's structure and ground state.", "In our tests on oxides, the gap in r²SCAN with a U missed measured ones by 0.5 eV on average, and was about as often too wide as too narrow.", "r²SCAN+U can choose the wrong magnetic order, or give one to a crystal that really has none."], "structure": {"cell": {"a": 7.427, "b": 11.654, "c": 9.235, "beta": 92.79}, "sites": [["Cs", "4e", 0.2061, 0.1859, 0.3282], ["Cs", "4e", 0.286, 0.6879, 0.8208], ["Mn", "2a", 0, 0, 0], ["Mn", "2b", 0.5, 0, 0], ["S", "4e", 0.2519, 0.0023, 0.7066], ["O", "4e", 0.1048, 0.0492, 0.7936], ["O", "4e", 0.1856, 0.5924, 0.1149], ["O", "4e", 0.3303, 0.0954, 0.6244], ["O", "4e", 0.3965, 0.5491, 0.3102], ["F", "4e", 0.0254, 0.6529, 0.4627], ["F", "4e", 0.2378, 0.0042, 0.0906], ["F", "4e", 0.482, 0.1519, 0.9517]], "relaxed_in": "r²SCAN+U (U = 1.7 eV on Mn)", "starting_structure": "a measured one from the Crystallography Open Database"}, "ground_state": {"method": "r²SCAN+U", "program": "dft", "energy_above_hull_meV_per_atom": 0, "magnetic_order": "antiferromagnetic"}, "notes_on_the_results": {"notes": ["The anisotropy is not settled, since the spins' response to spin–orbit coupling comes out unstable. An unstable response may be the method's fault, or the calculated collinear order may be no minimum."]}, "run_times": {"this_calculation": ["r²SCAN single point with force-theorem magnetic anisotropy, stopped by an error, 3 runs (44 atoms, 12 k-points, spin-polarised): 2.2 to 4.3 min each on 16 vCPUs (AMD EPYC), summing to 8.9 min."]}}